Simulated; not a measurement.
{"formula": "Sr2ZnO3", "space_group": "Pnma", "property": "point defect", "of": {"defect": "Sr on Zn's site"}, "method": {"name": "DD-RSH-CAM supercell at one k-point, with the atoms held where r²SCAN left them after a search in PBEsol, and corrected for its size", "program": "VASP 6.6.1, with our DFT code for the band gap and the permittivities, and pydefect 0.10.1 for the correction", "known_error": "This sort of defect wasn't checked systematically, but donors' levels deeper than 0.1 eV were 0.4 eV from measured ones on average, and anion vacancies' 0.2 eV."}, "notes": ["Charges from +2 to −2 were calculated, in a supercell of 96 atoms whose images lie 10.0 Å apart. There, at one mean-value k-point, away from Γ, VASP relaxed 17 defect structures with PBEsol, and then, with r²SCAN, the best at each charge that the defect held. A relaxation stops, often at its first step in the second functional, once it is predicted to gain under 4 meV more in the first or 8 meV in the second, and that gain is counted. One that runs out of steps may have up to 50 meV left. The size correction (after Kumagai and Oba) uses a static permittivity of 12.6 to 13.7 by axis.", "An electron that might trap itself beside it wasn't sought. This Sr has no valence electron left to give once the defect's charge is 0, so at +2 the further holes are on the host's atoms. Only the nearest neighbours are listed, so longer bonds may be left out.", "The remaining notes are on the crystal's structure and ground state.", "The gap in r²SCAN is typically 20 to 30% too narrow, by our tests."], "caution": "Some of these results are doubtful; see the notes after them.", "values": {"host_band_gap_eV": 5.78, "stable_charges": [2, 1, 0], "transition_levels": [{"charges": "+2/+1", "above_valence_band_eV": 0.35, "below_conduction_band_eV": 5.43}, {"charges": "+1/0", "above_valence_band_eV": 1.33, "below_conduction_band_eV": 4.44}]}, "structure": {"cell": {"a": 7.222, "b": 3.485, "c": 13.917}, "sites": [["Sr", "4c", 0.0912, 0.25, 0.2175], ["Sr", "4c", 0.2196, 0.25, 0.9514], ["Zn", "4c", 0.1121, 0.25, 0.6248], ["O", "4c", 0.0197, 0.25, 0.4], ["O", "4c", 0.1655, 0.25, 0.7667], ["O", "4c", 0.363, 0.25, 0.5711]], "relaxed_in": "r²SCAN", "starting_structure": "a guess, made by putting other elements into another crystal's structure, and relaxing or resizing it with learned potentials"}, "ground_state": {"method": "r²SCAN", "program": "our DFT code", "energy_above_hull_meV_per_atom": 6, "magnetic_order": "none"}, "notes_on_the_results": {"notes": ["VASP then ran DD-RSH-CAM on three of the defect's structures and on the perfect cell, with the atoms held. Those are the states that were stable in r²SCAN or might become so, and the hybrid hasn't tested any other charge. The valence-band top is the perfect cell's highest level, moved by r²SCAN's step from its k-point to the true top, and the gap of 5.8 eV is DD-RSH-CAM's by our DFT code. DD-RSH-CAM's share of exact exchange falls from 100% at short range to 26% at long range, which is the inverse of the crystal's electronic permittivity, and is half way between at 0.3 Å.", "As the Fermi level rises through the gap, the defect's charge goes from +2 to +1, then 0. (+2/+1) lies 0.35 eV above the valence-band top and 5.43 eV below the conduction-band bottom. (+1/0) lies 1.33 eV above the valence-band top and 4.44 eV below the conduction-band bottom. No negative state was found to be stable in the gap.", "Counting from the valence-band top, the study from r²SCAN's energies, in HSE06's gap of 4.3 eV, has (+1/0) at 0.59 eV. That puts (+1/0) 3.71 eV below HSE06's conduction-band bottom. That study's energy at a charge of +1 isn't plain r²SCAN's, whose self-interaction tends to spread a carrier. The trapped hole's energy is taken from its orbital, as calculated in the same structure without that carrier.", "At a charge of 0, it has 5 O at 2.29 to 2.67 Å, where Zn had 4 O at 1.96 to 2.02 Å, and lies 0.4 Å off the site. At a charge of +1, with one unpaired electron and 71% of the atoms' spin on one O, it has 5 O at 2.30 to 2.64 Å, where Zn had 4 O at 1.96 to 2.02 Å, and lies 0.4 Å off the site. At a charge of +2, it has 5 O at 2.25 to 2.38 Å, where Zn had 4 O at 1.96 to 2.02 Å, and lies 0.9 Å off the site, and one O atom has moved 1.0 Å towards the defect's site, and two O have formed a bond of 1.55 Å.", "At a charge of +1, DD-RSH-CAM leaves a force of 1.1 eV/Å, net of any in the perfect cell, on an atom, so that state might gain up to some tenths of an eV by relaxing. With self-interaction taken out, the study in r²SCAN traps a hole 0.59 eV from the valence-band top, at a charge of +1. Methods can differ by half an eV or more on such a carrier, even on one structure.", "In the study in r²SCAN, the last hole at a charge of +2 is bound hardly more deeply, if at all, than one that traps itself in the perfect crystal, which gains 0.44 eV with its self-interaction avoided. So it may belong or pass to the host, and that charge may not be stable. In our tests on nine oxides of Zn, Cd or main-group metals, DD-RSH-CAM's gap was always wider than the measured one, by 0.7 eV on average. So this gap may be too wide, and levels may lie nearer one edge or both than is given."]}, "run_times": {"this_property": ["Our DFT code, r²SCAN DFPT permittivity and Born charges with their ground state (24 atoms, 30 k-points, further k-points of its own for the field's response): 26 s on 16 vCPUs (AMD EPYC).", "Our DFT code, RPA@r²SCAN dielectric matrix at one q-point with its ground state (24 atoms, 4 k-points, 1,461 empty bands, 150 eV screening cutoff): 70 s on 16 vCPUs (AMD EPYC).", "Our DFT code, DD-RSH-CAM single point (24 atoms, 24 k-points): 92 s on 16 vCPUs (AMD EPYC).", "Our DFT code, r²SCAN single point (24 atoms, 30 k-points): 18 s on 4 vCPUs (AMD EPYC).", "Our DFT code, HSE06 single point (24 atoms, 24 k-points): 64 s on 16 vCPUs (AMD EPYC).", "Our DFT code, r²SCAN single point with band energies (24 atoms, 72 k-points, bands at 4 k-points): 26 s on 4 vCPUs (AMD EPYC).", "Our DFT code, r²SCAN DFPT Γ-point phonons, permittivity and Born charges with their ground state (24 atoms, 30 k-points, further k-points of its own for the field's response): 78 s on 16 vCPUs (AMD EPYC).", "pydefect, finite-size charge corrections, 21 runs: 3 to 10 s each on 4 vCPUs (AMD EPYC), summing to 78 s.", "Its runs, timed or not, include those on the perfect crystal, and the semilocal search for the defect's structures."]}}